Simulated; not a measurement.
{"formula": "LaPdSn4", "space_group": "Cmcm", "property": "relaxed structure and formation energy", "method": {"name": "r²SCAN", "program": "dft", "known_error": "On alloys and other crystals with few anions or none in our tests, it missed measured formation enthalpies by 0.05 eV per atom and volumes by 1.5% on average. Its competing phases and elements may have used any of our builds. Put on one zero, their energies agreed within 0.13 meV per atom in nine of ten, but about one magnetic run in fifty ended in another state."}, "notes": ["The values with spin–orbit coupling rest on a further run, with no atom moved. All the others leave it out.", "The hull is built from a list of measured and predicted phases of these elements, in the same method. Most of those were relaxed by a learned potential and then loosely by DFT, which in a few left the potential's cell as it was.", "In our tests the cohesive energies of 22 transition metals missed by 0.4 eV per atom on average, and a compound carries its elements' errors in proportion.", "The states at the Fermi level are averaged over about 0.1 eV.", "A label such as Sn1 counts that element's sites, in the structure's order.", "The formation energy is relative to double hcp La, fcc Pd (ferromagnetic in r²SCAN, unlike the real metal; the moments lower that metal by about 10 meV per Pd atom) and grey Sn.", "Our list of phases has no other structure of this formula, so none was compared.", "r²SCAN puts grey tin, the reference for Sn, about 0.1 eV per atom too far below white tin, the metal (against the real difference in Mehl et al., arXiv:2010.07168). So a metal's formation energy can be about 0.1 eV too high for each Sn atom, as our fit to measured intermetallics also finds, with a wide scatter. That changes its energy above the hull only where elemental Sn is a competing phase."], "caution": "Some of these results are doubtful; see the notes after them.", "values": {"formation_energy_eV_per_atom": -0.522, "energy_above_hull_meV_per_atom": 63, "cohesive_energy_eV_per_atom": 4.03, "band_gap_eV": 0.0, "states_at_fermi_level_per_eV_per_atom": 0.46, "unenhanced_sommerfeld_coefficient_mJ_per_K2_per_mol_of_atoms": 1.09, "density_g_per_cm3": 7.73, "volume_Å3_per_atom": 25.77, "magnetic_order": "none", "formation_energy_with_spin_orbit_eV_per_atom": -0.52, "band_gap_with_spin_orbit_eV": 0.0, "states_at_fermi_level_with_spin_orbit_per_eV_per_atom": 0.47, "dimensions_of_bonding": 3, "is_polar": false, "nearest_neighbours_Å": {"Pd–Sn": 2.67, "Sn–Sn": 3.12, "La–Sn": 3.34}, "neighbours": {"La": "11 Sn at 3.34 to 3.56 Å", "Pd": "7 Sn (1 at 2.67, 4 at 2.76 and 2 at 2.85 Å)", "Sn1": "6 Sn (4 at 3.12 and 2 at 3.28 Å) and 4 La at 3.45 Å", "Sn2": "1 Pd at 2.67 Å, 4 Sn at 3.12 Å and 3 La (2 at 3.34 and 1 at 3.56 Å)", "Sn3": "3 Pd (2 at 2.76 and 1 at 2.85 Å), 4 Sn (2 at 3.17, 1 at 3.25 and 1 at 3.31 Å) and 2 La at 3.46 Å"}, "shortest_distances_of_other_pairs_Å": {"La–Pd": 3.87}, "lowest_mixture_of_other_formulas": [{"formula": "La2PdSn6", "space_group": "Cmce", "share_of_atoms": 0.75, "formation_energy_eV_per_atom": -0.668, "structure_is_by_analogy": true}, {"formula": "PdSn2", "space_group": "Fm-3m", "share_of_atoms": 0.25, "formation_energy_eV_per_atom": -0.338, "structure_is_by_analogy": true}], "energy_above_that_mixture_meV_per_atom": 63}, "structure": {"cell": {"a": 4.414, "b": 21.344, "c": 6.566}, "sites": [["La", "4c", 0, 0.4021, 0.25], ["Pd", "4c", 0, 0.6937, 0.25], ["Sn", "4a", 0, 0, 0], ["Sn", "4c", 0, 0.5688, 0.25], ["Sn", "8f", 0, 0.1968, -0.0023]], "relaxed_in": "r²SCAN", "before_relaxation": {"source": "a calculated one from the Alexandria database", "space_group": "Cmcm", "cell": {"a": 4.565, "b": 19.098, "c": 7.117}, "sites": [["La", "4c", 0, 0.3827, 0.25], ["Pd", "4c", 0, 0.7056, 0.25], ["Sn", "4a", 0, 0, 0], ["Sn", "4c", 0, 0.5648, 0.25], ["Sn", "8f", 0, 0.1886, 0.0301]]}}, "notes_on_the_results": {"notes": ["DFT reaches this structure both by itself and after a learned potential has taken the relaxation's first steps. No distortion of lower symmetry was looked for, except any that an order of spins or orbitals brings, so the crystal may be unstable against one.", "The crystal's relaxation moved far from the starting structure.", "The PdSn₂ in the mixture lies 7 meV per atom below a measured form, which is in space group I4_1/acd (COD 1536200).", "No lower state came from starting with parallel spins."]}, "run_times": {"relaxation_and_ground_state": ["The learned potential PET-MAD, first guess at the structure, which DFT may not use (12 atoms): 15 s on 4 vCPUs (AMD EPYC).", "r²SCAN single point, 5 runs (12 atoms): from 12 s (120 k-points, light settings) to 24 s (120 k-points, spin-polarised, light settings) on 4 vCPUs (AMD EPYC), summing to 1.7 min.", "r²SCAN single point (12 atoms, 336 k-points): 16 s on 16 vCPUs (AMD EPYC).", "r²SCAN relaxation, 2 runs (12 atoms, 120 k-points): 15 s (8 steps) and 18 s (7 steps) on 16 vCPUs (AMD EPYC).", "r²SCAN relaxation, 2 runs (12 atoms, 48 k-points): 23 s (2 steps) and 25 s (7 steps) on 4 vCPUs (AMD EPYC).", "r²SCAN single point with band energies (12 atoms, 162 k-points, bands at 150 k-points): 17 s on 16 vCPUs (AMD EPYC).", "r²SCAN single point with density of states (12 atoms, 100 k-points, 800-point k-mesh for the density of states): 13 s on 16 vCPUs (AMD EPYC).", "r²SCAN+SOC single point with density of states (12 atoms, 100 k-points, 800-point k-mesh for the density of states): 53 s on 16 vCPUs (AMD EPYC).", "Together these used 46 vCPU-minutes."]}}